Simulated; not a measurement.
{"formula": "La3Y4", "space_group": "I4/mmm", "property": "electric field gradients and quadrupole couplings", "method": {"name": "r²SCAN", "program": "dft", "known_error": "In our tests on 74 crystals, none a known magnet or with a U, 83 quadrupole couplings lay typically 10% from the measured ones, but small ones can be far off, and in four salts with nearly degenerate d orbitals Fe's Mössbauer splittings were mostly 1.6 to 3 times too large."}, "notes": ["The gradients are for atoms at rest. Vzz is the tensor's principal value of largest size. A coupling is the size of eQVzz/h, for the isotope's tabulated quadrupole moment Q (Stone, IAEA, INDC(NDS)-0833, 2021). A site's number counts its element's sites in the structure's order.", "The gradients are those of the magnetic state, whose order, uneven filling of the orbitals or slight distortion can give a site a gradient or an asymmetry that the structure's symmetry forbids. Where it makes a site's atoms differ, the largest is given. An NQR line leaves out the hyperfine field of that order, which would split it.", "The remaining notes are on the crystal's structure and ground state.", "r²SCAN can give a metal moments that are too large, or that the real one lacks, and can choose the wrong order."], "caution": "Some of these results are doubtful; see the notes after them.", "structure": {"cell": {"a": 3.735, "c": 35.825}, "sites": [["La", "2a", 0, 0, 0], ["La", "4e", 0, 0, 0.2864], ["Y", "4e", 0, 0, 0.1391], ["Y", "4e", 0, 0, 0.4301]], "relaxed_in": "r²SCAN", "starting_structure": "a calculated one from the Alexandria database"}, "values": {"sites": {"La1": {"Vzz_1e21_V_per_m2": -0.51, "asymmetry": 0.0, "Vzz_axis": "along c", "isotope": "139La", "quadrupole_coupling_size_MHz": 2.55, "highest_NQR_line_MHz": 0.547}, "La2": {"Vzz_1e21_V_per_m2": -2.28, "asymmetry": 0.0, "Vzz_axis": "along c", "isotope": "139La", "quadrupole_coupling_size_MHz": 11.3, "highest_NQR_line_MHz": 2.43}, "Y1": {"Vzz_1e21_V_per_m2": 0.81, "asymmetry": 0.0}, "Y2": {"Vzz_1e21_V_per_m2": 3.42, "asymmetry": 0.0}}}, "ground_state": {"method": "r²SCAN", "program": "dft", "energy_above_hull_meV_per_atom": 26, "magnetic_order": "antiferromagnetic"}, "notes_on_the_results": {"notes": ["At La1, a coarser mesh of k-points changes the gradient by 11%.", "At Y1 and Y2, a coarser mesh of k-points may change the gradient by up to a quarter, or by 0.04 × 10²¹ V/m² where it is small."]}, "run_times": {"this_property": ["r²SCAN single point with electric field gradients, 2 runs (14 atoms, spin-polarised): 47 s (196 k-points) and 91 s (392 k-points) on 16 vCPUs (AMD EPYC)."]}}